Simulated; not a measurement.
{"series": "Wet etching by peracetic acid, as an oxidant, with 3 further water molecules: Si–Si bonds of a centre with OH in cages cut from silicon", "what_changes": "the site", "about": "These values are gathered from the members' own records, and the series may have further members that aren't given here. A pair of members is compared in the methods that have both. The methods disagree on it if two put it in opposite orders, each by more than any stated margin, and it's otherwise too close to tell if one is within that margin. Signs are counted likewise. A percentage is null where the mean size is within the margin. Agreement between methods doesn't show that they're right.", "quantities": [{"quantity": "the free-energy barrier at 25 °C, in kJ/mol, as the largest rise from the separate reactants, their complex or an intermediate", "methods_and_checks": ["Each cluster is a free molecule, whose name gives the bond that breaks after a dash, or as atoms 1 and 2 of its SMILES, and one step's rate isn't a film's etch rate. The functionals' values are def2-TZVPD single points by PySCF 2.15.1, in SMD water unless another continuum is named, on B3LYP-D4's structures, which a learned potential proposed, and with B3LYP-D4's vibrations. Any CCSD(T) is Psi4 1.11's DLPNO, with MP2's correction to the basis limit and ωB97M-V's solvation. The separate reactants are the cluster alone, and the etchant with its waters, each at 1 mol/L but for water, which is pure. Every method's barrier is along the path whose top is the lowest found by ωB97M-V, though it may start from a minimum beside that path, and every method's highest free energy is on that same path, which needn't be the lowest by the other methods. These calculations missed their check against measurements. ωB97M-V's barriers are 13 kJ/mol (17%) off on average for molecules in water, and order 49 of 53 clearly different pairs rightly, but its differences are about as far off as the measured ones are large. Against films' etch rates it's 27 kJ/mol (30%) off for Si, Ge and their compounds, and 44 (54%) too low for metals' oxides. It orders only 24 of 35 clear pairs of films rightly, and wrongly makes nitride faster than silica in dilute HF, and Ge slower than Si in H₂O₂.", "In our oxidations by peroxides, ωB97M-V is on average 14 kJ/mol (about 12% of the barrier) above CCSD(T) at 100 highest saddles whose O–O is over 1.7 Å, by up to 49, but on average level with it at 292 shorter ones. So a barrier with a long O–O is probably too high, and its choice between two mechanisms with unlike O–O lengths is unreliable.", "The products' complex is the lowest oxidised form that was found, which may lie further steps beyond the last saddle."], "members": [{"member": "Si(OH)–Si at a corner of a ten-atom cage cut from silicon and capped with H, as on a (111) face", "note": "Oxidation in several steps.", "ωB97M-V": 88.8, "PBE0-D3(BJ)": 81.4, "r²SCAN-D4": 65.6, "LC-ωPBE-D3(BJ)": 110.2, "ωB97M-V in C-PCM": 96.1}, {"member": "Si(OH)–Si across the dimer of a nine-atom cage cut from Si(100) and capped with H", "note": "Oxidation in several steps.", "ωB97M-V": 77.6, "PBE0-D3(BJ)": 71.5, "r²SCAN-D4": 62.1, "LC-ωPBE-D3(BJ)": 95.5, "ωB97M-V in C-PCM": 87.6}, {"member": "Si(OH)–Si under the dimer of a nine-atom cage cut from Si(100) and capped with H", "note": "Oxidation in several steps.", "ωB97M-V": 78.4, "PBE0-D3(BJ)": 72.5, "LC-ωPBE-D3(BJ)": 94.9, "ωB97M-V in C-PCM": 91.4}]}, {"quantity": "the path's highest free energy above the separate reactants at 25 °C, in kJ/mol", "methods_and_checks": ["Each cluster is a free molecule, whose name gives the bond that breaks after a dash, or as atoms 1 and 2 of its SMILES, and one step's rate isn't a film's etch rate. The functionals' values are def2-TZVPD single points by PySCF 2.15.1, in SMD water unless another continuum is named, on B3LYP-D4's structures, which a learned potential proposed, and with B3LYP-D4's vibrations. Any CCSD(T) is Psi4 1.11's DLPNO, with MP2's correction to the basis limit and ωB97M-V's solvation. The separate reactants are the cluster alone, and the etchant with its waters, each at 1 mol/L but for water, which is pure. Every method's barrier is along the path whose top is the lowest found by ωB97M-V, though it may start from a minimum beside that path, and every method's highest free energy is on that same path, which needn't be the lowest by the other methods. These calculations missed their check against measurements. ωB97M-V's barriers are 13 kJ/mol (17%) off on average for molecules in water, and order 49 of 53 clearly different pairs rightly, but its differences are about as far off as the measured ones are large. Against films' etch rates it's 27 kJ/mol (30%) off for Si, Ge and their compounds, and 44 (54%) too low for metals' oxides. It orders only 24 of 35 clear pairs of films rightly, and wrongly makes nitride faster than silica in dilute HF, and Ge slower than Si in H₂O₂.", "In our oxidations by peroxides, ωB97M-V is on average 14 kJ/mol (about 12% of the barrier) above CCSD(T) at 100 highest saddles whose O–O is over 1.7 Å, by up to 49, but on average level with it at 292 shorter ones. So a barrier with a long O–O is probably too high, and its choice between two mechanisms with unlike O–O lengths is unreliable.", "The products' complex is the lowest oxidised form that was found, which may lie further steps beyond the last saddle."], "members": [{"member": "Si(OH)–Si at a corner of a ten-atom cage cut from silicon and capped with H, as on a (111) face", "ωB97M-V": 88.8, "PBE0-D3(BJ)": 81.4, "r²SCAN-D4": 65.6, "LC-ωPBE-D3(BJ)": 110.2, "ωB97M-V in C-PCM": 96.1}, {"member": "Si(OH)–Si across the dimer of a nine-atom cage cut from Si(100) and capped with H", "ωB97M-V": 77.6, "PBE0-D3(BJ)": 71.5, "r²SCAN-D4": 62.1, "LC-ωPBE-D3(BJ)": 95.5, "ωB97M-V in C-PCM": 87.6}, {"member": "Si(OH)–Si under the dimer of a nine-atom cage cut from Si(100) and capped with H", "ωB97M-V": 78.4, "PBE0-D3(BJ)": 72.5, "LC-ωPBE-D3(BJ)": 94.9, "ωB97M-V in C-PCM": 91.4}]}, {"quantity": "the free energy of the whole reaction with the neutral reagent, between separate molecules with no explicit water at 25 °C, in kJ/mol", "methods_and_checks": ["Each cluster is a free molecule, whose name gives the bond that breaks after a dash, or as atoms 1 and 2 of its SMILES, and one step's rate isn't a film's etch rate. The functionals' values are def2-TZVPD single points by PySCF 2.15.1, in SMD water unless another continuum is named, on B3LYP-D4's structures, which a learned potential proposed, and with B3LYP-D4's vibrations. Any CCSD(T) is Psi4 1.11's DLPNO, with MP2's correction to the basis limit and ωB97M-V's solvation. The separate reactants are the cluster alone, and the etchant with its waters, each at 1 mol/L but for water, which is pure.", "Against eight measured equilibria, ωB97M-V's net reactions are 28 kJ/mol (109%) too favourable for the four in which HF replaces a borate's OH, and 6 (47%) off on average for the rest."], "members": [{"member": "Si(OH)–Si at a corner of a ten-atom cage cut from silicon and capped with H, as on a (111) face", "ωB97M-V": -502.6, "PBE0-D3(BJ)": -473.6, "r²SCAN-D4": -481.6, "LC-ωPBE-D3(BJ)": -492.4, "CCSD(T)": -505.4, "ωB97M-V in C-PCM": -503.0}, {"member": "Si(OH)–Si across the dimer of a nine-atom cage cut from Si(100) and capped with H", "ωB97M-V": -509.8, "PBE0-D3(BJ)": -481.5, "r²SCAN-D4": -490.1, "LC-ωPBE-D3(BJ)": -502.8, "CCSD(T)": -512.5, "ωB97M-V in C-PCM": -509.8}, {"member": "Si(OH)–Si under the dimer of a nine-atom cage cut from Si(100) and capped with H", "ωB97M-V": -511.5, "PBE0-D3(BJ)": -482.7, "r²SCAN-D4": -491.1, "LC-ωPBE-D3(BJ)": -503.2, "CCSD(T)": -514.2, "ωB97M-V in C-PCM": -511.6}], "agreement": {"margin": 4.0, "all methods": {"on_each_member's_sign": {"agree": 3, "disagree": 0}, "on_each_pair's_order": {"agree": 2, "disagree": 0, "too_close_to_tell": 1}}, "PBE0-D3(BJ) against ωB97M-V": {"on_each_member's_sign": {"agree": 3, "disagree": 0}, "on_each_pair's_order": {"agree": 2, "disagree": 0, "too_close_to_tell": 1}, "mean_difference": 28.7, "mean_absolute_difference_as_percent_of_the_mean_size": 5.6, "mean_absolute_difference_in_changes_between_members_as_percent_of_their_mean_size": 7.9}, "r²SCAN-D4 against ωB97M-V": {"on_each_member's_sign": {"agree": 3, "disagree": 0}, "on_each_pair's_order": {"agree": 2, "disagree": 0, "too_close_to_tell": 1}, "mean_difference": 20.4, "mean_absolute_difference_as_percent_of_the_mean_size": 4.0, "mean_absolute_difference_in_changes_between_members_as_percent_of_their_mean_size": 14.6}, "LC-ωPBE-D3(BJ) against ωB97M-V": {"on_each_member's_sign": {"agree": 3, "disagree": 0}, "on_each_pair's_order": {"agree": 2, "disagree": 0, "too_close_to_tell": 1}, "mean_difference": 8.5, "mean_absolute_difference_as_percent_of_the_mean_size": 1.7, "mean_absolute_difference_in_changes_between_members_as_percent_of_their_mean_size": 36.0}, "CCSD(T) against ωB97M-V": {"on_each_member's_sign": {"agree": 3, "disagree": 0}, "on_each_pair's_order": {"agree": 2, "disagree": 0, "too_close_to_tell": 1}, "mean_difference": -2.73, "mean_absolute_difference_as_percent_of_the_mean_size": 0.5, "mean_absolute_difference_in_changes_between_members_as_percent_of_their_mean_size": 1.1}, "ωB97M-V in C-PCM against ωB97M-V": {"on_each_member's_sign": {"agree": 3, "disagree": 0}, "on_each_pair's_order": {"agree": 2, "disagree": 0, "too_close_to_tell": 1}, "mean_difference": -0.167, "mean_absolute_difference_as_percent_of_the_mean_size": 0.0, "mean_absolute_difference_in_changes_between_members_as_percent_of_their_mean_size": 4.5}}}]}